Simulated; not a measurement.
{"formula": "LiCdP", "space_group": "F-43m", "property": "relaxed structure and ground state", "method": {"name": "PBE", "program": "VASP 6.6.1", "in_general": "The crystal is relaxed with density functional theory in VASP, a plane-wave PAW code, using PBE, a GGA functional, with spin. DFT starts from a learned potential's guess (PET-MAD or PET-OMat) where that lies near the starting structure, and from the starting structure too where the guess goes far. A few collinear magnetic orders are tried wherever a moment survives, and the relaxation keeps the starting symmetry unless such an order lowers it. All this is at 0 K, for perfectly ordered crystals, without zero-point energy, spin–orbit coupling, a Hubbard U or long-range dispersion forces. VASP gives the energies, forces and stresses, and our own optimiser moves the atoms and the cell, with the stress corrected for the finite cutoff."}, "values": {"volume_Å3_per_atom": 19.14, "density_g_per_cm3": 4.35, "formation_energy_eV_per_atom": -0.484, "band_gap_eV": 0.6, "least_direct_gap_eV": 0.6, "magnetic_order": "none"}, "structure": {"cell": {"a": 6.125}, "sites": [["Li", "4a", 0, 0, 0], ["Cd", "4b", 0.5, 0.5, 0.5], ["P", "4c", 0.25, 0.25, 0.25]], "relaxed_in": "PBE", "starting_structure": "a calculated one from the Open Quantum Materials Database", "before_relaxation": {"space_group": "F-43m", "cell": {"a": 6.094}, "sites": [["Li", "4a", 0, 0, 0], ["Cd", "4b", 0.5, 0.5, 0.5], ["P", "4c", 0.25, 0.25, 0.25]]}}, "notes_on_the_results": {"notes": ["Relaxed LiCdP: space group F-43m, 3 atoms in the primitive cell, 19.14 Å³ per atom, 4.35 g/cm³", "Neighbours: Li has 4 P at 2.65 Å and 6 Cd at 3.06 Å [LiP₄ tetrahedron]. Cd has 4 P at 2.65 Å and 6 Li at 3.06 Å [CdP₄ tetrahedron]. P has 4 Li at 2.65 Å and 4 Cd at 2.65 Å [PLi₄Cd₄ cube].", "Formation energy: −0.484 eV per atom, from bcc Li (space group Im-3m), hcp Cd (space group P6_3/mmc) and black P (space group Cmce; measured enthalpies usually start from red P or else from white P, which lies higher).", "Magnetism: no moments survive from a start with parallel spins.", "Band gap (PBE): 0.60 eV, direct, at Γ."]}, "run_times": {"this_calculation": ["The learned potential PET-MAD, first guess at the structure, which DFT may not use (3 atoms): 7 s on 4 vCPUs (AMD EPYC).", "VASP, PBE single point, 3 runs (3 atoms): from 6 s (8×8×8 k-mesh) to 12 s (5×5×5 k-mesh, spin-polarised, light settings) on 16 vCPUs, summing to 25 s.", "The learned potential PET-OMat, finite-difference Hessian to precondition DFT's relaxation (3 atoms): 9 s on 4 vCPUs (Intel Xeon).", "VASP, PBE relaxation (3 atoms, 6×6×6 k-mesh, 2 steps): 10 s on 16 vCPUs (Intel Xeon).", "VASP, PBE single point with band energies (3 atoms, 7×7×7 k-mesh, bands at 91 k-points): 14 s on 16 vCPUs (Intel Xeon).", "Together these used 14 vCPU-minutes."]}}